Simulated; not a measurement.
{"subject": "A step of wet etching: the Si–Si bond of SiH₂(OH)–Si(OH)₃, attacked in water by HO₂⁻, as an oxidant, with 3 further water molecules", "context": "The cluster is a free molecule that stands for one site of silicon, with no lattice to hold it. The etchant is met in the SC-1 clean. Clusters and etchants are crossed systematically, so this needn't be a workable etch, and one step's rate isn't a film's etch rate.", "cluster_smiles": "O[SiH2:1][Si:2](O)(O)O", "etchant_smiles": "[O-:3][OH:4]", "numbered_atoms": "1 is the centre, 2 leaves it, and 3 or an atom like it attacks, and parts from 4. Protons on N, O, S and halogens are free to move, so the names are of the starting forms.", "total_charge": -1, "method": {"search": "A learned potential (OrbMol-v2), with a correction for the solvent that we fitted to DFT, searched at random for the complexes, intermediates and saddles, with protons passing directly or by way of the other molecules. It kept only paths on which the named etchant breaks the named bond, though a water may bind the centre too, and which leave the cluster's other bonds whole. So an attack by another of the molecules, on another bond or on a capping group may be faster. Most of that search ran on a quicker network that we taught to copy the potential, which then refined the lowest. All structures are closed shells, so no path by way of radicals, or of the solid's own electrons and holes, was searched.", "structures_and_vibrations": "B3LYP-D4 in PySCF, in a C-PCM continuum of water with SMD's radii (but at least 2 Å for metals), then converged the lowest candidates, followed each saddle downhill to both its ends by relaxations in short steps, and gave the vibrations, by differences of its forces. Its basis is def2-SVP on H to F, and def2-TZVP on heavier atoms without the main groups' f functions, with diffuse functions on N, chalcogens and halogens. Every structure, vibration and energy here is from DFT or beyond. ", "energies": "Final energies are single points by PySCF, in the def2-TZVPD basis with density fitting, in SMD's continuum of water at 25 °C, with SMD18's radii for Br and I and at least 2 Å for each metal. Elements past Kr have def2's scalar-relativistic core potentials, and there is no other relativity, no spin–orbit coupling and no counterpoise correction. The second continuum is C-PCM, with 1.2 times the van der Waals radii (1.32 Å for H, and at least 2.4 Å for metals) and no surface tensions. The values in a vacuum are on the same structures. There most ions with two or more negative charges don't bind their last electrons, which only the basis holds in. CCSD(T) is a composite estimate of its basis limit in a vacuum, with ωB97M-V's solvation energy added: Hartree–Fock in quadruple zeta, MP2's correlation extrapolated from triple and quadruple zeta (both by PySCF), and Psi4's DLPNO-CCSD(T) less its local MP2 in triple zeta, with its normal cut-offs, but for a tight one on pairs and looser ones on triples. The bases are jun-cc-pV(n+d)Z for H, B to F and Al to Cl, cc-pwCVnZ for the d block, and aug-cc-pwCVnZ less its highest diffuse shell for the heavier p block, with core potentials from Cu on. The d block's outer cores and the heavier p block's d shells are correlated, and other cores are frozen. On 14 small reactions of ours, the local approximation was 0.014 eV (0.6% of their mean size) from canonical CCSD(T) on average, and at most 0.04 eV (3%), and bound every complex a little too weakly.", "charges_and_bond_orders": "Charges, Wiberg's bond orders (both in intrinsic atomic orbitals) and frontier levels are ωB97M-V's in SMD. Atoms are numbered by their lines in that point's own structure, and angles are in degrees.", "free_energies": "A free energy adds to each method's energy the zero-point and thermal terms of a rigid rotor and harmonic oscillator, with Grimme's free-rotor entropy for soft modes, at 1 mol/L. Each state is the lowest arrangement that was found for it, with no symmetry number or entropy of conformers, so values are for one bond. Changes of conformer and of hydrogen bonds, the moves of protons away from an intermediate's centre or within the reactants' and products' complexes, and a metal's uptake of water are all taken to be fast.", "barriers_and_rates": "The barrier is the largest rise in free energy along the path, from the separate reactants, their complex, or any intermediate that is reached before that rise's top. B3LYP-D4, with estimated thermal terms, judges which minima off the path are so reached. But where such a minimum seemed deep enough to raise the barrier, and its way in lay within about 30 kJ/mol of that top, ωB97M-V at 25 °C settles it for all methods. Every method's barrier is along the path that is lowest by ωB97M-V, which needn't be its own lowest. Rates are Eyring's, with no tunnelling or recrossing. The continuum is that of pure water at 25 °C at every temperature, which is a rough stand-in for a hot or concentrated bath, and its own entropy is counted in the energy. Bringing molecules together costs a gas's entropy here, so a barrier from the separate reactants probably grows too fast with temperature, by roughly 15 kJ/mol in 100 K, and these rates give no reliable activation energy."}, "known_errors": "These calculations missed their check against measurements, in every method. On 31 measured rates of molecules in water, ωB97M-V's barriers are 13 kJ/mol (17%) off on average, which is over a hundredfold in rate. It orders 49 of 53 clearly different pairs of molecules' rates rightly, but its differences are about as far off as the measured ones are large. Against 19 etch rates of Si, Ge and their compounds, each taken as one site's barrier, it's 27 kJ/mol (30%) off, and orders only 16 of 21 clear pairs rightly, so it doesn't predict selectivities. Its 22 activation energies are 30 kJ/mol (51%) too low on average. No molecule tested an oxidation, fluoride's attack on Si, or any bond of Si or Ge but Si–O, and nothing tested HfO₂, ZrO₂, a low-k film or any III–V compound but AlN. For Si–Si and Si–H bonds, ωB97M-V's barriers are 4 kJ/mol (5%) off on average against five etch rates of silicon, in baths with no oxidant. In our oxidations by peroxides, ωB97M-V is on average 14 kJ/mol (about 12% of the barrier) above CCSD(T) at 100 highest saddles whose O–O is over 1.7 Å, by up to 49, but on average level with it at 292 shorter ones. So a barrier with a long O–O is probably too high, and its choice between two mechanisms with unlike O–O lengths is unreliable. The products' complex is the lowest oxidised form that was found, which may lie further steps beyond the last saddle. In our own tests, three new searches in place of the one, with an earlier and less thorough way of following them up, moved 102 barriers by 4 kJ/mol (6%) on average, 13 of them by over 10, and by at most 26. Converging and vibrating the structures again in a triple-zeta basis on every atom moved 21 smaller cases' barriers by 1.2 kJ/mol (1.4%) on average, and by at most 4. The forces leave out the grid's response. Adding it, on a finer grid, moved 34 structures' free energies by 0.3 kJ/mol on average (0.4% of a typical barrier), and by at most 3.", "separate_reactants": {"about": "The zero of every level is the cluster alone at 1 mol/L, and the etchant together with its waters at 1 mol/L, each in the continuum. The etchant's waters are arranged as in a further search, for forms with fewer hydrogen bonds, whose softer vibrations lower the free energy. ", "cluster": {"centre": "Si2", "centre's_charge": 0.78, "centre's_neighbours": [{"atoms": "Si2–Si3", "group": "Si(O)(O)(O), which leaves", "length_ang": 2.342, "bond_order": 0.88, "charge": 1.54}, {"atoms": "Si2–O1", "group": "OH", "length_ang": 1.668, "bond_order": 0.75, "charge": -0.92, "hydrogen_bonds_accepted": 0, "angle_from_the_leaving_atom": 106}, {"atoms": "Si2–H8", "group": "H", "length_ang": 1.488, "bond_order": 0.9, "charge": -0.17, "angle_from_the_leaving_atom": 111}, {"atoms": "Si2–H9", "group": "H", "length_ang": 1.488, "bond_order": 0.9, "charge": -0.18, "angle_from_the_leaving_atom": 111}], "highest_filled_eV": -10.023, "lowest_empty_eV": 0.666}, "etchant_with_its_waters": {"molecules": "HO₂⁻ + 3 H₂O", "highest_filled_eV": -8.871, "imaginary_modes_counted_as_real_per_cm": ["54i"]}}, "mechanism": "oxidation in several steps", "lowest_path_found": [{"point": "the reactants' complex", "molecules": "Si₂H₅O₄⁻ + H₂O₂ + 3 H₂O", "free_energy_at_25_C_kJ_per_mol": {"ωB97M-V": -5.7, "PBE0-D3(BJ)": -11.7, "r²SCAN-D4": -15.0, "LC-ωPBE-D3(BJ)": -2.0, "CCSD(T)": -4.3, "ωB97M-V in C-PCM": -13.1}, "energy_without_thermal_terms_by_ωB97M-V_kJ_per_mol": -89.2, "centre": "Si2", "centre's_charge": 0.74, "centre's_neighbours": [{"atoms": "Si2–Si3", "group": "Si(O)(O)(O), which leaves", "length_ang": 2.355, "bond_order": 0.85, "charge": 1.48}, {"atoms": "Si2–O1", "group": "OH", "length_ang": 1.669, "bond_order": 0.75, "charge": -0.94, "hydrogen_bonds_accepted": 0, "angle_from_the_leaving_atom": 111}, {"atoms": "Si2–H13", "group": "H", "length_ang": 1.489, "bond_order": 0.92, "charge": -0.17, "angle_from_the_leaving_atom": 113}, {"atoms": "Si2–H14", "group": "H", "length_ang": 1.495, "bond_order": 0.89, "charge": -0.2, "angle_from_the_leaving_atom": 111}]}, {"point": "saddle 1", "what": "Between the two ends of its descents, Si2–O7 forms and H22 moves from O7 to O10.", "unstable_mode_per_cm": "707i", "that_mode_mostly_changes": ["O10–H22", "O7–H22"], "free_energy_at_25_C_kJ_per_mol": {"ωB97M-V": 18.4, "PBE0-D3(BJ)": 13.1, "r²SCAN-D4": 5.1, "LC-ωPBE-D3(BJ)": 22.3, "CCSD(T)": 27.0, "ωB97M-V in C-PCM": 7.5}, "energy_without_thermal_terms_by_ωB97M-V_kJ_per_mol": -55.4, "centre": "Si2", "centre's_charge": 0.76, "centre's_neighbours": [{"atoms": "Si2–Si3", "group": "Si(O)(O)(O), which leaves", "length_ang": 2.342, "bond_order": 0.87, "charge": 1.49}, {"atoms": "Si2–O1", "group": "OH", "length_ang": 1.707, "bond_order": 0.65, "charge": -0.94, "hydrogen_bonds_accepted": 0, "angle_from_the_leaving_atom": 107}, {"atoms": "Si2–O7", "group": "O(O)", "length_ang": 2.514, "bond_order": 0.15, "charge": -0.51, "hydrogen_bonds_accepted": 1, "angle_from_the_leaving_atom": 78}, {"atoms": "Si2–H13", "group": "H", "length_ang": 1.48, "bond_order": 0.92, "charge": -0.17, "angle_from_the_leaving_atom": 115}, {"atoms": "Si2–H14", "group": "H", "length_ang": 1.486, "bond_order": 0.9, "charge": -0.19, "angle_from_the_leaving_atom": 115}], "other_changing_bonds": [{"atoms": "O7–H22", "length_ang": 1.212, "bond_order": 0.42}, {"atoms": "O10–H22", "length_ang": 1.209, "bond_order": 0.44}]}, {"point": "intermediate 1", "what": "an adduct", "molecules": "Si₂H₇O₆⁻ + 3 H₂O", "free_energy_at_25_C_kJ_per_mol": {"ωB97M-V": -0.8, "PBE0-D3(BJ)": -0.3, "r²SCAN-D4": -7.3, "LC-ωPBE-D3(BJ)": 7.2, "CCSD(T)": 4.5, "ωB97M-V in C-PCM": -11.0}, "energy_without_thermal_terms_by_ωB97M-V_kJ_per_mol": -93.0, "centre": "Si2", "centre's_charge": 0.73, "centre's_neighbours": [{"atoms": "Si2–Si3", "group": "Si(O)(O)(O), which leaves", "length_ang": 2.365, "bond_order": 0.85, "charge": 1.47}, {"atoms": "Si2–O1", "group": "OH", "length_ang": 1.846, "bond_order": 0.47, "charge": -0.87, "hydrogen_bonds_accepted": 2, "angle_from_the_leaving_atom": 91}, {"atoms": "Si2–O7", "group": "O(O)", "length_ang": 1.897, "bond_order": 0.43, "charge": -0.55, "hydrogen_bonds_accepted": 1, "angle_from_the_leaving_atom": 92}, {"atoms": "Si2–H13", "group": "H", "length_ang": 1.496, "bond_order": 0.87, "charge": -0.2, "angle_from_the_leaving_atom": 120}, {"atoms": "Si2–H14", "group": "H", "length_ang": 1.491, "bond_order": 0.89, "charge": -0.2, "angle_from_the_leaving_atom": 120}]}, {"point": "saddle 2", "what": "Between the two ends of its descents, Si3–O7 forms, Si2–Si3 breaks, O7–O8 breaks and H12 moves from O1 to O8.", "unstable_mode_per_cm": "257i", "that_mode_mostly_changes": ["O7–O8", "Si3–O7"], "free_energy_at_25_C_kJ_per_mol": {"ωB97M-V": 27.2, "PBE0-D3(BJ)": 24.3, "r²SCAN-D4": -0.7, "LC-ωPBE-D3(BJ)": 51.9, "CCSD(T)": 25.9, "ωB97M-V in C-PCM": 20.0}, "energy_without_thermal_terms_by_ωB97M-V_kJ_per_mol": -53.5, "centre": "Si2", "centre's_charge": 0.91, "centre's_neighbours": [{"atoms": "Si2–Si3", "group": "Si(O)(O)(O), which leaves", "length_ang": 2.431, "bond_order": 0.7, "charge": 1.46}, {"atoms": "Si2–O1", "group": "OH", "length_ang": 1.714, "bond_order": 0.65, "charge": -0.95, "hydrogen_bonds_accepted": 0, "angle_from_the_leaving_atom": 141}, {"atoms": "Si2–O7", "group": "O(O)", "length_ang": 1.785, "bond_order": 0.52, "charge": -0.6, "hydrogen_bonds_accepted": 0, "angle_from_the_leaving_atom": 73}, {"atoms": "Si2–H13", "group": "H", "length_ang": 1.499, "bond_order": 0.85, "charge": -0.24, "angle_from_the_leaving_atom": 108}, {"atoms": "Si2–H14", "group": "H", "length_ang": 1.54, "bond_order": 0.76, "charge": -0.29, "angle_from_the_leaving_atom": 90}], "other_changing_bonds": [{"atoms": "Si3–O7", "length_ang": 2.547, "bond_order": 0.14}, {"atoms": "O7–O8", "length_ang": 1.572, "bond_order": 0.84}]}, {"point": "the products' complex", "molecules": "Si₂H₅O₅⁻ + 4 H₂O", "free_energy_at_25_C_kJ_per_mol": {"ωB97M-V": -585.9, "PBE0-D3(BJ)": -569.3, "r²SCAN-D4": -587.7, "LC-ωPBE-D3(BJ)": -570.3, "CCSD(T)": -593.3, "ωB97M-V in C-PCM": -597.6}, "energy_without_thermal_terms_by_ωB97M-V_kJ_per_mol": -676.7, "centre": "Si2", "centre's_charge": 1.35, "centre's_neighbours": [{"atoms": "Si2–Si3", "group": "Si(O)(O)(O)(O), which leaves", "length_ang": 3.158, "bond_order": 0, "charge": 1.93}, {"atoms": "Si2–O1", "group": "O", "length_ang": 1.598, "bond_order": 0.96, "charge": -1.08, "hydrogen_bonds_accepted": 2}, {"atoms": "Si2–O8", "group": "O(Si)", "length_ang": 1.665, "bond_order": 0.66, "charge": -1.04, "hydrogen_bonds_accepted": 0}, {"atoms": "Si2–H13", "group": "H", "length_ang": 1.493, "bond_order": 0.84, "charge": -0.24}, {"atoms": "Si2–H14", "group": "H", "length_ang": 1.492, "bond_order": 0.84, "charge": -0.24}]}], "barrier": {"at_25_C_kJ_per_mol": {"ωB97M-V": 32.9, "r²SCAN-D4": 20.0, "LC-ωPBE-D3(BJ)": 53.9, "CCSD(T)": 31.3}, "range_over_the_methods_kJ_per_mol": 33.9, "that_range_as_percent_of_ωB97M-V's_barrier": 103, "by_ωB97M-V_it_runs": "from the reactants' complex to saddle 2", "its_parts_by_ωB97M-V_kJ_per_mol": {"energy_in_a_vacuum": 85.2, "the_continuum": -49.4, "zero_point_energy": -5.4, "thermal_enthalpy": -0.3, "minus_T_times_entropy": 2.8}, "the_same_rise_by_the_structures'_B3LYP-D4_kJ_per_mol": 48.3}, "rates": [{"celsius": 25, "barrier_by_ωB97M-V_kJ_per_mol": 32.9, "log10_of_the_rate_per_second_with_1_mol_per_L_of_etchant": {"ωB97M-V": 7.0, "PBE0-D3(BJ)": 6.5, "r²SCAN-D4": 9.3, "LC-ωPBE-D3(BJ)": 3.3, "CCSD(T)": 7.3, "ωB97M-V in C-PCM": 7.0}, "log10_of_the_dilute_rate_constant_from_the_separate_reactants_by_ωB97M-V_L_per_mol_s": 8.0}, {"celsius": 80, "barrier_by_ωB97M-V_kJ_per_mol": 39.6, "log10_of_the_rate_per_second_with_1_mol_per_L_of_etchant": {"ωB97M-V": 7.0, "PBE0-D3(BJ)": 7.4, "r²SCAN-D4": 9.8, "LC-ωPBE-D3(BJ)": 3.4, "CCSD(T)": 7.0, "ωB97M-V in C-PCM": 7.9}}], "another_path": {"mechanism": "oxidation in several steps", "points": ["the reactants' complex", "saddle 1", "intermediate 1", {"point": "saddle 3", "what": "Between the two ends of its descents, Si3–O7 forms and Si2–O7 breaks.", "unstable_mode_per_cm": "91i", "that_mode_mostly_changes": ["Si3–O7"], "free_energy_at_25_C_kJ_per_mol": {"ωB97M-V": 21.8, "PBE0-D3(BJ)": 25.6, "r²SCAN-D4": 18.4, "LC-ωPBE-D3(BJ)": 31.9, "CCSD(T)": 29.3, "ωB97M-V in C-PCM": 12.2}, "energy_without_thermal_terms_by_ωB97M-V_kJ_per_mol": -68.5, "centre": "Si2", "centre's_charge": 0.75, "centre's_neighbours": [{"atoms": "Si2–Si3", "group": "Si(O)(O)(O)(O), which leaves", "length_ang": 2.321, "bond_order": 0.86, "charge": 1.47}, {"atoms": "Si2–O1", "group": "OH", "length_ang": 1.683, "bond_order": 0.7, "charge": -0.95, "hydrogen_bonds_accepted": 0, "angle_from_the_leaving_atom": 115}, {"atoms": "Si2–O7", "group": "O(O)(Si)", "length_ang": 2.645, "bond_order": 0.11, "charge": -0.57, "hydrogen_bonds_accepted": 1, "angle_from_the_leaving_atom": 55}, {"atoms": "Si2–H13", "group": "H", "length_ang": 1.485, "bond_order": 0.92, "charge": -0.17, "angle_from_the_leaving_atom": 113}, {"atoms": "Si2–H14", "group": "H", "length_ang": 1.493, "bond_order": 0.89, "charge": -0.2, "angle_from_the_leaving_atom": 109}], "other_changing_bonds": [{"atoms": "Si3–O7", "length_ang": 2.296, "bond_order": 0.22}]}, {"point": "intermediate 2", "what": "an intermediate with the bond whole", "molecules": "Si₂H₇O₆⁻ + 3 H₂O", "free_energy_at_25_C_kJ_per_mol": {"ωB97M-V": 5.5, "PBE0-D3(BJ)": 9.9, "r²SCAN-D4": -0.4, "LC-ωPBE-D3(BJ)": 16.6, "CCSD(T)": 8.9, "ωB97M-V in C-PCM": -2.2}, "energy_without_thermal_terms_by_ωB97M-V_kJ_per_mol": -82.2, "centre": "Si2", "centre's_charge": 0.74, "centre's_neighbours": [{"atoms": "Si2–Si3", "group": "Si(O)(O)(O)(O), which leaves", "length_ang": 2.379, "bond_order": 0.81, "charge": 1.47}, {"atoms": "Si2–O1", "group": "OH", "length_ang": 1.673, "bond_order": 0.74, "charge": -0.95, "hydrogen_bonds_accepted": 0, "angle_from_the_leaving_atom": 113}, {"atoms": "Si2–H13", "group": "H", "length_ang": 1.493, "bond_order": 0.92, "charge": -0.17, "angle_from_the_leaving_atom": 110}, {"atoms": "Si2–H14", "group": "H", "length_ang": 1.495, "bond_order": 0.88, "charge": -0.21, "angle_from_the_leaving_atom": 115}]}, {"point": "saddle 4", "what": "Between the two ends of its descents, Si2–O7 forms, Si2–Si3 breaks, O7–O8 breaks and H16 moves from O5 to O8.", "unstable_mode_per_cm": "460i", "that_mode_mostly_changes": ["O7–O8", "Si2–O7"], "free_energy_at_25_C_kJ_per_mol": {"PBE0-D3(BJ)": 28.3, "r²SCAN-D4": -3.7, "LC-ωPBE-D3(BJ)": 63.5, "CCSD(T)": 30.2, "ωB97M-V in C-PCM": 29.6}, "energy_without_thermal_terms_by_ωB97M-V_kJ_per_mol": -54.7, "centre": "Si2", "centre's_charge": 0.75, "centre's_neighbours": [{"atoms": "Si2–Si3", "group": "Si(O)(O)(O)(O), which leaves", "length_ang": 2.459, "bond_order": 0.62, "charge": 1.58}, {"atoms": "Si2–O1", "group": "OH", "length_ang": 1.681, "bond_order": 0.72, "charge": -0.92, "hydrogen_bonds_accepted": 1, "angle_from_the_leaving_atom": 110}, {"atoms": "Si2–O7", "group": "O(O)(Si)", "length_ang": 2.428, "bond_order": 0.2, "charge": -0.59, "hydrogen_bonds_accepted": 0, "angle_from_the_leaving_atom": 42}, {"atoms": "Si2–H13", "group": "H", "length_ang": 1.491, "bond_order": 0.9, "charge": -0.19, "angle_from_the_leaving_atom": 119}, {"atoms": "Si2–H14", "group": "H", "length_ang": 1.497, "bond_order": 0.88, "charge": -0.19, "angle_from_the_leaving_atom": 109}], "other_changing_bonds": [{"atoms": "O7–O8", "length_ang": 1.645, "bond_order": 0.76}]}, "the products' complex"], "barrier_at_25_C_kJ_per_mol": {"ωB97M-V": 41.7, "PBE0-D3(BJ)": 40.0, "r²SCAN-D4": 33.4, "LC-ωPBE-D3(BJ)": 65.5, "CCSD(T)": 34.5, "ωB97M-V in C-PCM": 42.7}}, "net_reaction": {"about": "That bond's reaction with the neutral reagent, between separate molecules in the continuum with no explicit water, each at 1 mol/L but for water, which is pure. The path's own products may differ from these, as by taking up water. Against eight measured equilibria, ωB97M-V's net reactions are 28 kJ/mol (109%) too favourable for the four in which HF replaces a borate's OH, and 6 (47%) off on average for the rest.", "smiles": "OO + O[SiH2][Si](O)(O)O >> O + O[SiH2]O[Si](O)(O)O", "free_energy_at_25_C_kJ_per_mol": {"ωB97M-V": -582.5, "PBE0-D3(BJ)": -557.0, "r²SCAN-D4": -573.9, "LC-ωPBE-D3(BJ)": -570.2, "CCSD(T)": -593.4, "ωB97M-V in C-PCM": -584.8}, "energy_without_thermal_terms_by_ωB97M-V_kJ_per_mol": -600.9}, "starts_in_the_search": 8342, "series": ["SiH₂(OH) bound to a substituted Si, in which what changes is the group that leaves", "SiH₂(OH)–Si(OH)₃ with each etchant"], "structures_ang": {"the separate cluster": ["O -0.403 1.040 -2.103", "Si -0.522 1.294 -0.459", "Si 0.334 -0.631 0.563", "O 1.920 -0.912 0.215", "O 0.405 -0.505 2.205", "O -0.640 -1.862 0.066", "H -0.718 1.735 -2.702", "H -1.938 1.532 -0.065", "H 0.263 2.492 -0.055", "H 2.176 -1.027 -0.712", "H -0.420 -0.385 2.699", "H -0.454 -2.773 0.347"], "the reactants' complex": ["O -2.374 -0.865 1.494", "Si -1.671 0.616 1.805", "Si -0.486 1.407 -0.070", "O -1.460 1.240 -1.418", "O 0.911 0.653 -0.304", "O -0.344 3.047 0.179", "O 0.825 -1.039 -2.280", "O -0.596 -1.305 -2.254", "O 3.170 2.025 -0.645", "O -0.725 -2.574 0.123", "O 1.513 -1.485 1.112", "H -1.828 -1.534 1.014", "H -2.803 1.507 2.185", "H -0.788 0.520 3.007", "H -1.344 0.365 -1.851", "H -0.699 -1.874 -1.442", "H 0.172 3.559 -0.464", "H 0.923 -0.346 -1.540", "H 3.169 2.300 -1.574", "H 2.314 1.522 -0.530", "H -0.794 -3.536 0.221", "H 0.142 -2.306 0.540", "H 1.450 -1.277 2.056", "H 1.323 -0.620 0.634"], "saddle 1": ["O 0.138 0.956 -4.050", "Si -0.063 1.321 -2.395", "Si -0.054 -0.718 -1.244", "O 1.341 -0.972 -0.409", "O -0.237 -2.023 -2.256", "O -1.364 -0.753 -0.239", "O -0.127 2.066 0.005", "O -1.382 1.835 0.700", "O -1.152 -2.185 1.992", "O 1.509 0.937 1.382", "O 0.462 -0.487 3.347", "H -0.491 0.325 -4.430", "H 1.130 2.173 -2.187", "H -1.342 2.072 -2.311", "H 1.546 -0.274 0.288", "H 0.442 -2.169 -2.933", "H -1.323 -1.334 0.576", "H -1.573 0.897 0.458", "H -0.570 -1.590 2.539", "H -1.986 -2.248 2.483", "H 2.296 1.483 1.523", "H 0.709 1.560 0.724", "H 1.186 -0.949 3.795", "H 0.905 0.077 2.642"], "intermediate 1": ["O -0.746 1.701 -0.822", "Si -0.297 -0.025 -1.296", "Si -0.108 -0.645 0.978", "O -1.536 -0.555 1.810", "O 0.305 -2.242 1.169", "O 1.080 0.224 1.738", "O 0.294 -1.733 -1.874", "O -0.658 -2.782 -1.533", "O -2.676 1.820 1.050", "O 2.428 -2.696 -0.530", "O 1.053 2.805 0.824", "H -0.957 2.265 -1.582", "H 0.916 0.420 -2.049", "H -1.585 -0.235 -2.018", "H -2.045 0.279 1.657", "H 1.173 -2.485 0.768", "H 1.161 1.178 1.486", "H -0.486 -2.929 -0.579", "H -1.999 1.884 0.321", "H -2.469 2.549 1.654", "H 1.758 -2.310 -1.157", "H 3.139 -2.040 -0.482", "H 0.401 2.506 0.132", "H 1.854 3.045 0.333"], "saddle 2": ["O -2.843 0.916 -1.689", "Si -1.151 0.760 -1.910", "Si 0.651 -0.858 -1.701", "O 0.169 -2.317 -1.054", "O 1.202 -1.232 -3.236", "O 2.072 -0.392 -0.976", "O -0.839 0.526 -0.168", "O -1.729 1.302 0.869", "O 1.806 -0.069 1.752", "O 0.468 2.248 2.175", "O -0.066 -2.102 1.697", "H -3.057 1.153 -0.770", "H -0.536 2.109 -2.130", "H -1.383 0.327 -3.370", "H 0.009 -2.304 -0.080", "H 0.534 -1.197 -3.937", "H 2.022 -0.228 -0.005", "H -2.062 0.553 1.393", "H 1.375 0.798 1.977", "H 2.596 -0.129 2.311", "H 0.257 2.446 3.100", "H -0.391 1.972 1.765", "H 0.623 -1.406 1.823", "H 0.272 -2.879 2.165"], "the products' complex": ["O 1.287 0.133 -1.492", "Si -0.043 0.643 -2.216", "Si -1.630 1.495 0.378", "O -2.987 2.424 0.414", "O -0.453 2.352 1.118", "O -2.019 0.138 1.190", "O 1.134 -2.076 -0.188", "O -1.227 1.137 -1.156", "O 1.835 -1.098 2.266", "O 1.965 1.298 0.792", "O -1.547 -2.249 0.088", "H -0.565 -2.264 -0.059", "H -0.691 -0.421 -3.038", "H 0.206 1.819 -3.101", "H -2.904 3.344 0.123", "H 0.481 1.993 1.048", "H -1.859 -0.746 0.757", "H 1.771 0.881 -0.102", "H 1.633 -1.563 1.416", "H 2.689 -1.454 2.552", "H 1.998 0.529 1.404", "H 1.229 -1.227 -0.757", "H -1.936 -2.315 -0.797", "H 1.631 -2.773 -0.640"], "saddle 3": ["O 0.588 -1.333 2.721", "Si 0.121 -1.548 1.119", "Si -0.796 0.328 0.106", "O -0.817 1.479 1.359", "O 0.249 1.089 -0.962", "O -2.400 0.405 -0.315", "O -0.685 -1.406 -1.396", "O 0.395 -1.193 -2.351", "O 1.535 1.295 2.781", "O 2.740 1.499 0.244", "O -2.973 -1.194 -2.606", "H 1.017 -0.459 2.885", "H -0.815 -2.700 1.170", "H 1.332 -1.962 0.350", "H -1.223 2.337 1.162", "H 0.487 0.489 -1.705", "H -2.691 -0.087 -1.110", "H 1.125 -1.718 -1.977", "H 0.655 1.525 2.405", "H 2.119 1.373 1.993", "H 3.060 2.392 0.042", "H 1.879 1.425 -0.230", "H -2.866 -0.670 -3.414", "H -2.037 -1.365 -2.273"], "intermediate 2": ["O 0.786 -1.033 2.339", "Si -0.788 -0.662 1.910", "Si -0.923 0.975 0.188", "O -0.102 2.086 1.250", "O 0.211 1.233 -1.061", "O -2.332 1.890 -0.040", "O -1.729 -0.382 -0.765", "O -2.207 0.016 -2.100", "O 0.102 -2.283 -1.456", "O 2.273 -1.687 0.168", "O 2.861 0.921 -0.607", "H 1.378 -1.289 1.582", "H -1.400 -0.127 3.162", "H -1.511 -1.939 1.628", "H 0.235 2.891 0.826", "H -0.013 0.776 -1.886", "H -2.293 2.773 0.352", "H -2.777 0.777 -1.878", "H -0.276 -3.150 -1.248", "H -0.599 -1.629 -1.201", "H 1.540 -1.925 -0.449", "H 2.567 -0.792 -0.123", "H 1.900 1.111 -0.760", "H 3.099 1.448 0.170"], "saddle 4": ["O 0.381 -1.513 1.695", "Si -1.143 -0.811 1.603", "Si -1.166 0.876 -0.185", "O -0.421 1.993 0.894", "O -0.135 1.292 -1.479", "O -2.640 1.656 -0.390", "O -1.495 -0.714 -0.797", "O -1.636 -0.877 -2.428", "O 1.959 0.889 1.920", "O 1.623 -2.096 -0.655", "O 2.458 0.516 -0.851", "H 0.791 -1.795 0.835", "H -2.183 -1.880 1.615", "H -1.283 -0.130 2.928", "H -0.148 2.826 0.476", "H -0.347 0.732 -2.248", "H -3.294 1.148 -0.890", "H -1.048 -1.644 -2.531", "H 1.602 -0.019 2.012", "H 1.164 1.403 1.649", "H 0.951 -2.224 -1.342", "H 1.971 -1.180 -0.808", "H 1.584 0.870 -1.141", "H 2.455 0.683 0.118"]}, "run_times": ["search by a learned potential (OrbMol-v2) plus a model of solvation (24 atoms): 626 s on 32 vCPUs (AMD EPYC).", "convergence of saddles, with the descents to their ends, by B3LYP-D4 in C-PCM water, in PySCF, 4 runs (24 atoms): 446 to 690 s each on 8 vCPUs (AMD EPYC, Intel Xeon).", "relaxation of the lowest candidates by B3LYP-D4 in C-PCM water, in PySCF, 4 runs (24 atoms): 293 to 395 s each on 8 vCPUs (AMD EPYC, Intel Xeon).", "vibrations by B3LYP-D4 in C-PCM water, in PySCF, 9 runs (13 to 24 atoms): 92 to 1,037 s each on 16 vCPUs (AMD EPYC, Intel Xeon).", "search by a learned potential (OrbMol-v2) plus a model of solvation, 3 runs (12 to 13 atoms): 32 to 329 s each on 16 vCPUs (AMD EPYC, Intel Xeon).", "relaxation of the lowest candidates by B3LYP-D4 in C-PCM water, in PySCF, 5 runs (3 to 13 atoms): 17 to 208 s each on 4 vCPUs (AMD EPYC).", "vibrations by B3LYP-D4 in C-PCM water, in PySCF, 4 runs (3 to 12 atoms): 7 to 258 s each on 4 vCPUs (AMD EPYC).", "search by a learned potential (OrbMol-v2) plus a model of solvation, 2 runs (3 to 4 atoms): 10 to 60 s each on 4 vCPUs (AMD EPYC).", "def2-TZVPD single points in PySCF, in four functionals in SMD water, and in ωB97M-V also in C-PCM and a vacuum, 13 runs (3 to 24 atoms): 18 to 1,127 s each on 4 vCPUs (AMD EPYC, Intel Xeon)."]}